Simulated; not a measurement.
{"formula": "Sc3In", "space_group": "Pm-3m", "property": "Bader charges", "method": {"name": "r²SCAN, with Bader's analysis of the density", "program": "our DFT code", "known_error": "In our tests on over 100 crystals, our DFT code's and VASP's mean charges of an element differed by 0.01 e in the median, and by about 0.3 e at most, in perchlorates, where our DFT code's match a calculation with all the electrons."}, "notes": ["A Bader charge is not an oxidation state: in a salt it's usually smaller, and in an alloy it also counts how the atoms share the space.", "Our own script averages the atoms' charges, and gives any maximum of the density on a bond between two like atoms of a non-metal or metalloid to those atoms.", "Electrons between the atoms, as in an electride, count as an atom's unless the density has a maximum there.", "The remaining notes are on the crystal's structure and ground state.", "A real form can lie above another if it is made at high pressure or temperature. DFT can also misrank two forms, as r²SCAN puts rutile above anatase, and hcp Co above bcc.", "r²SCAN can give a metal moments that are too large, or that the real one lacks, and can choose the wrong order."], "caution": "Some of these results are doubtful; see the notes after them.", "structure": {"cell": {"a": 4.525}, "sites": [["Sc", "3c", 0, 0.5, 0.5], ["In", "1a", 0, 0, 0]], "relaxed_in": "r²SCAN", "starting_structure": "a calculated one from the Materials Project"}, "values": {"mean_charges_e": {"Sc": null, "In": -2.43}, "mean_basin_volumes_Å3": {"Sc": 16.6, "In": 40.4}, "electrons_outside_the_atoms_per_formula_unit": null}, "ground_state": {"method": "r²SCAN", "program": "our DFT code", "energy_above_hull_meV_per_atom": 17, "magnetic_order": "ferromagnetic"}, "notes_on_the_results": {"notes": ["The density has maxima away from the nuclei, whose 0.31 electrons per formula unit belong to no atom.", "Some are so faint that a small change of the density could remove them. Sc has +0.91 e with them and about +0.81 without, so its charge is not settled.", "The basins leave out 2% of the cell, where the density is under 0.001 electrons per bohr³ or belongs to no atom.", "The remaining notes are on the crystal's structure and ground state.", "The crystal lies 17 meV per atom above another structure of this formula, a measured one (COD 2310365) in space group P6_3/mmc."]}, "run_times": {"this_property": ["Our DFT code, r²SCAN single point with Bader charges (4 atoms, 3,456 k-points, spin-polarised): 39 s on 4 vCPUs (AMD EPYC)."]}}